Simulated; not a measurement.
{"formula": "CaLa3Pt8", "space_group": "R3m", "property": "relaxed structure and formation energy", "method": {"name": "r²SCAN", "program": "our DFT code", "known_error": "On alloys and other crystals with few anions or none in our tests, it missed measured formation enthalpies by 0.05 eV per atom and volumes by 1.5% on average. Its competing phases and elements may have used any of our builds. Put on one zero, their energies agreed within 0.13 meV per atom in nine of ten, but about one magnetic run in fifty ended in another state."}, "notes": ["A learned potential took the relaxation's first steps, and DFT finished it. No distortion of lower symmetry was looked for, except any that an order of spins or orbitals brings, so the crystal may be unstable against one.", "The values with spin–orbit coupling rest on a further run, with no atom moved. All the others leave it out. In our tests on six compounds, our DFT code and VASP differed by 0.01 eV per atom on average in the coupling's effect on the formation energy.", "The hull is built from a list of measured and predicted phases of these elements, in the same method. Most of those were relaxed by a learned potential and then loosely by DFT, which in a few left the potential's cell as it was.", "In our tests the cohesive energies of 22 transition metals missed by 0.4 eV per atom on average, and a compound carries its elements' errors in proportion.", "The states at the Fermi level are averaged over about 0.1 eV.", "A label such as La1 counts that element's sites, in the structure's order.", "The formation energy is relative to fcc Ca, double hcp La and fcc Pt.", "Our list of phases has no other structure of this formula, so none was compared."], "structure": {"cell": {"a": 5.502, "c": 26.968}, "sites": [["Ca", "3a", 0, 0, 0], ["La", "3a", 0, 0, 0.1234], ["La", "3a", 0, 0, 0.5025], ["La", "3a", 0, 0, 0.6291], ["Pt", "3a", 0, 0, 0.3142], ["Pt", "3a", 0, 0, 0.8138], ["Pt", "9b", 0.1662, 0.8338, 0.3968], ["Pt", "9b", 0.1664, 0.8336, 0.8976]], "relaxed_in": "r²SCAN", "before_relaxation": {"source": "a calculated one from the Alexandria database", "space_group": "R3m", "cell": {"a": 5.528, "c": 27.154}, "sites": [["Ca", "3a", 0, 0, 0], ["La", "3a", 0, 0, 0.1236], ["La", "3a", 0, 0, 0.5024], ["La", "3a", 0, 0, 0.6289], ["Pt", "3a", 0, 0, 0.3141], ["Pt", "3a", 0, 0, 0.8138], ["Pt", "9b", 0.1661, 0.8339, 0.3969], ["Pt", "9b", 0.1666, 0.8334, 0.8973]]}}, "values": {"formation_energy_eV_per_atom": -1.137, "energy_above_hull_meV_per_atom": 2, "cohesive_energy_eV_per_atom": 6.08, "band_gap_eV": 0.0, "states_at_fermi_level_per_eV_per_atom": 0.52, "unenhanced_sommerfeld_coefficient_mJ_per_K2_per_mol_of_atoms": 1.22, "density_g_per_cm3": 14.22, "volume_Å3_per_atom": 19.64, "magnetic_order": "none", "formation_energy_with_spin_orbit_eV_per_atom": -1.112, "band_gap_with_spin_orbit_eV": 0.0, "states_at_fermi_level_with_spin_orbit_per_eV_per_atom": 0.55, "dimensions_of_bonding": 3, "is_polar": true, "nearest_neighbours_Å": {"Pt–Pt": 2.73, "La–Pt": 3.16, "Ca–Pt": 3.18}, "neighbours": {"Ca": "12 Pt (3 at 3.18, 3 at 3.22 and 6 at 3.24 Å) and 4 La at 3.33 Å", "La1": "12 Pt (6 at 3.19, 3 at 3.24 and 3 at 3.31 Å), 1 Ca at 3.33 Å and 3 La at 3.41 Å", "La2": "12 Pt (6 at 3.22, 3 at 3.23 and 3 at 3.26 Å) and 4 La at 3.41 Å", "La3": "12 Pt (3 at 3.16, 3 at 3.22 and 6 at 3.26 Å), 3 Ca at 3.33 Å and 1 La at 3.41 Å", "Pt1": "6 Pt (3 at 2.73 and 3 at 2.75 Å), 3 La at 3.22 Å and 3 Ca at 3.22 Å [icosahedron]", "Pt2": "6 Pt at 2.76 Å and 6 La (3 at 3.23 and 3 at 3.24 Å) [icosahedron]", "Pt3": "6 Pt (1 at 2.73, 2 at 2.74 and 3 at 2.76 Å), 4 La (1 at 3.16, 2 at 3.19 and 1 at 3.26 Å) and 2 Ca at 3.24 Å [icosahedron]", "Pt4": "6 Pt (3 at 2.75 and 3 at 2.76 Å), 1 Ca at 3.18 Å and 5 La (2 at 3.22, 2 at 3.26 and 1 at 3.31 Å) [icosahedron]"}, "lowest_mixture_of_other_formulas": [{"formula": "CaLaPt4", "space_group": "F-43m", "share_of_atoms": 0.5, "formation_energy_eV_per_atom": -1.112, "structure_is_from": "Alexandria"}, {"formula": "La7Pt16", "space_group": "I-42m", "share_of_atoms": 0.383, "formation_energy_eV_per_atom": -1.148, "structure_is_by_analogy": true}, {"formula": "La3Pt4", "space_group": "R-3", "share_of_atoms": 0.117, "formation_energy_eV_per_atom": -1.23, "structure_is_from": "the Materials Project"}], "energy_above_that_mixture_meV_per_atom": 2}, "notes_on_the_results": {"notes": ["The relaxed crystal is itself among the listed phases, one from Alexandria.", "No lower state came from starting with parallel spins."]}, "run_times": {"relaxation_and_ground_state": ["The learned potential PET-MAD, first guess at the structure, which DFT may not use (12 atoms): 14 s on 4 vCPUs (AMD EPYC).", "Our DFT code, r²SCAN single point, 5 runs (12 atoms): from 14 s (32 k-points, spin-polarised) to 38 s (500 k-points) on 4 vCPUs (AMD EPYC), summing to 2.2 min.", "Our DFT code, r²SCAN relaxation (12 atoms, 196 k-points, 4 steps): 9 s on 16 vCPUs (AMD EPYC).", "Our DFT code, r²SCAN single point with band energies (12 atoms, 196 k-points, bands at 98 k-points): 22 s on 16 vCPUs (AMD EPYC).", "Our DFT code, r²SCAN single point with density of states (12 atoms, 108 k-points, 864-point k-mesh for the density of states): 17 s on 16 vCPUs (AMD EPYC).", "Our DFT code, r²SCAN+SOC single point with density of states (12 atoms, 108 k-points, 864-point k-mesh for the density of states): 57 s on 16 vCPUs (AMD EPYC).", "Together these used 38 vCPU-minutes."]}}